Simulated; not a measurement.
{"property": "segregation of a dopant, solute or vacancy to a planar fault", "host": "Ru", "host_structure": "fcc", "fault": "coherent twin boundary on (1 1 1)", "guest": "Rh on a site of Ru", "series": ["Guests on sites of Ru at the coherent twin boundary on (1 1 1) in fcc Ru"], "definition": "A segregation energy is that of the cell with the guest at a site, less that with it at the reference, 8.7 Å from the fault's middle. A negative one means that the fault binds the guest.", "method": "r²SCAN, with plane waves and PAW, in a fixed periodic cell of 192 sites, in which the faults lie 17 Å apart and the guest 9.3 Å from its images. The learned potential PET-MAD, which knows no charge, relaxed 15 starts, with the guest or its neighbours pushed off each site. r²SCAN relaxed every atom, from each ideal site, keeping each start's symmetry. The plane waves faded out smoothly about a cutoff of 450 eV, with Gaussian smearing of 0.2 eV, and energies are taken to zero width. It was relaxed on 4×4×1 k-points, and its energy is on 7×7×2. The DFT code's search for lower electronic states ran on each final structure, on the coarser mesh, and included magnetic ones. PBEsol and RPBE repeated the main sites as single points on r²SCAN's structures, at 360 and 360 eV. The structures were scaled by 0.996 for PBEsol and 1.012 for RPBE, which brings the pure host to that functional's own volume. There is no spin–orbit coupling, and no vibration or temperature. Neighbours are listed out to 3.27 Å, or to 1.22 times the nearest one's distance if that is more.", "known_errors": "No segregation energy has been checked directly. The changes that they imply in an intrinsic fault's energy missed their check against four measured alloys of Cu and Ag, with 5 to 10% of solute: all fell, as measured, but the median error was 75% (8 mJ/m²), and the three of Cu fell too far. Wider or longer cells, or denser k-meshes, moved the energies of ten substitutional solutes in nonmagnetic elemental metals by 0.005 eV (5%) on average, and at most by 0.02. Larger cells weren't tried in compounds. A search with three times the starts and no symmetry changed one of 13 cases drawn at random, none of them an interstitial, by over 0.01 eV. That was Ni in TiN, by 0.06, which can leave its site in several directions. A metal's expansion is an estimate, corrected by the finer mesh's stress and a guessed stiffness, and can differ by 0.05 Å from its relaxed structure's.", "segregation_energy_on_the_site_nearest_the_fault's_middle_eV": {"r2SCAN": 0.155, "PBEsol": 0.139, "RPBE": 0.143}, "agreement": "The methods agree on the sign. They span 0.016, or 11% of their mean size.", "lowest_site_near_the_fault": {"height_ang": -4.36, "segregation_energy_eV": {"r2SCAN": -0.026, "PBEsol": -0.025, "RPBE": -0.023}}, "sites": [{"height_ang": 0.0, "segregation_energy_eV": {"r2SCAN": 0.155, "PBEsol": 0.139, "RPBE": 0.143}, "r2SCAN": {"without_the_guest": {"stacking": "hexagonal", "neighbours_ang": "6 Ru at 2.638, 6 Ru at 2.677", "bader_charge_e": 0.01}, "neighbours_ang": "6 Ru at 2.666, 6 Ru at 2.678", "move_off_the_site_ang": 0.0, "bader_charge_e": -0.22, "segregation_on_the_coarser_mesh_eV": 0.159}}, {"height_ang": -2.14, "segregation_energy_eV": {"r2SCAN": 0.072, "PBEsol": 0.066, "RPBE": 0.066}, "r2SCAN": {"without_the_guest": {"stacking": "cubic", "neighbours_ang": "3 Ru at 2.638, 6 Ru at 2.677, 3 Ru at 2.709", "bader_charge_e": 0.0}, "neighbours_ang": "3 Ru at 2.657, 6 Ru at 2.692, 3 Ru at 2.706", "move_off_the_site_ang": 0.02, "bader_charge_e": -0.23, "segregation_on_the_coarser_mesh_eV": 0.076}}, {"height_ang": -4.36, "segregation_energy_eV": {"r2SCAN": -0.026, "PBEsol": -0.025, "RPBE": -0.023}, "r2SCAN": {"without_the_guest": {"stacking": "cubic", "neighbours_ang": "3 Ru at 2.661, 6 Ru at 2.677, 3 Ru at 2.709", "bader_charge_e": -0.01}, "neighbours_ang": "3 Ru at 2.684, 6 Ru at 2.691, 3 Ru at 2.713", "move_off_the_site_ang": 0.01, "bader_charge_e": -0.23, "segregation_on_the_coarser_mesh_eV": -0.025}}, {"height_ang": -6.53, "segregation_energy_eV": {"r2SCAN": 0.017}, "r2SCAN": {"without_the_guest": {"stacking": "cubic", "neighbours_ang": "3 Ru at 2.661, 6 Ru at 2.677, 3 Ru at 2.682", "bader_charge_e": 0.01}, "neighbours_ang": "3 Ru at 2.678, 9 Ru at 2.690", "move_off_the_site_ang": 0.0, "bader_charge_e": -0.22, "segregation_on_the_coarser_mesh_eV": 0.014}}, {"height_ang": -8.72, "role": "the reference", "stands_at_eV": 0.0, "r2SCAN": {"without_the_guest": {"stacking": "cubic", "neighbours_ang": "6 Ru at 2.677, 6 Ru at 2.682", "bader_charge_e": 0.0}, "neighbours_ang": "12 Ru at 2.692", "move_off_the_site_ang": 0.0, "bader_charge_e": -0.23}}], "change_in_the_fault's_energy_for_each_percent_of_those_sites_mJ_per_m2": {"about": "It's an estimate for dilute guests spread at random, with no segregation. One part sums the energies on the 5 atomic planes of Ru nearest the fault, and is uncertain by about 2.2, from the reference alone. The other is from the fault's own stress, as each per cent changes the lattice by +0.004%, taken as alike along all axes.", "r2SCAN": 6.2, "its_parts": {"from_the_sites": 6.4, "from_the_lattice": -0.2}}, "relaxation_volume_at_the_reference_from_the_cell's_pressure_r2SCAN_ang3": 0.2, "clean_fault_r2SCAN": {"energy_mJ_per_m2": -252, "expansion_along_the_normal_ang": -0.04, "volume_for_each_site_ang3": 13.53}, "perfect_crystal_r2SCAN": {"space_group": "Fm-3m (225)", "unstrained_cell_to_which_the_indices_refer": {"a_ang": 3.786, "b_ang": 3.786, "c_ang": 3.786, "alpha": 90.0, "beta": 90.0, "gamma": 90.0}, "bulk_modulus_at_fixed_shape_and_sites_GPa": 332}, "structures_r2SCAN": {"about": "The atoms are those nearest the guest, in Å from it, with z along the fault's normal.", "cell_ang": [[8.031, -4.636, 0.0], [0.0, 9.273, 0.0], [0.0, 0.0, 34.883]], "at_a_height_of_0.0_ang": ["Rh 0.000 0.000 0.000", "Ru -1.352 0.781 -2.161", "Ru -1.352 0.781 2.161", "Ru 0.000 -1.561 -2.161", "Ru 0.000 -1.561 2.161", "Ru 1.352 0.781 -2.161", "Ru 1.352 0.781 2.161", "Ru 1.341 2.317 0.000", "Ru 2.678 0.003 0.000", "Ru -1.336 -2.320 0.000", "Ru 1.336 -2.320 0.000", "Ru -2.678 0.003 0.000", "Ru -1.341 2.317 0.000", "Ru -2.678 -1.546 -2.137", "Ru -2.678 -1.546 2.137", "Ru 2.678 -1.546 -2.137", "Ru 2.678 -1.546 2.137", "Ru 0.000 3.092 -2.137", "Ru 0.000 3.092 2.137", "Ru 4.012 0.773 -2.138", "Ru 4.012 0.773 2.138", "Ru -2.676 3.088 -2.138", "Ru -2.676 3.088 2.138", "Ru -1.336 -3.861 -2.138", "Ru -1.336 -3.861 2.138", "Ru 1.336 -3.861 -2.138", "Ru 1.336 -3.861 2.138", "Ru 2.676 3.088 -2.138", "Ru 2.676 3.088 2.138", "Ru -4.012 0.773 -2.138"], "at_the_reference": ["Rh 0.000 0.000 0.000", "Ru 1.345 2.329 0.000", "Ru 2.690 0.000 0.000", "Ru -1.345 -2.329 0.000", "Ru 1.345 -2.329 0.000", "Ru -2.690 0.000 0.000", "Ru -1.345 2.329 0.000", "Ru 1.346 0.777 -2.201", "Ru -1.346 -0.777 2.201", "Ru 1.346 -0.777 2.201", "Ru 0.000 -1.554 -2.201", "Ru 0.000 1.554 2.201", "Ru -1.346 0.777 -2.201", "Ru 2.674 1.544 2.188", "Ru -2.674 -1.544 -2.188", "Ru 0.000 -3.088 2.188", "Ru 2.674 -1.544 -2.188", "Ru -2.674 1.544 2.188", "Ru 0.000 3.088 -2.188", "Ru 1.338 0.773 4.356", "Ru -1.338 -0.773 -4.356", "Ru 0.000 -1.545 4.356", "Ru 1.338 -0.773 -4.356", "Ru -1.338 0.773 4.356", "Ru 0.000 1.545 -4.356", "Ru 4.015 2.318 0.000", "Ru 0.000 4.636 0.000", "Ru 4.015 -2.318 0.000", "Ru -4.013 -0.772 2.192", "Ru 2.675 3.090 -2.192"]}, "run_times": ["r²SCAN relaxation of the perfect crystal, in the DFT code (1 atoms): 14 s on 8 vCPUs (AMD EPYC).", "r²SCAN relaxation of a fault, with single points of it and of the perfect crystal, in the DFT code (16 atoms): 452 s on 16 vCPUs (AMD EPYC).", "a search of a guest's sites and forms on the learned potential PET-MAD (192 atoms): 67 s on 16 vCPUs (Intel Xeon).", "r²SCAN runs of the wide cell without a guest, in the DFT code, 2 runs (192 atoms): 269 to 582 s each on 16 vCPUs (AMD EPYC, Intel Xeon).", "r²SCAN relaxation and single point of a guest at one site, in the DFT code, 5 runs (192 atoms): 1,634 to 4,884 s each on 32 vCPUs (AMD EPYC, AMD EPYC 9755, Intel Xeon).", "PBEsol search for the perfect crystal's volume, in the DFT code (1 atoms): 8 s on 8 vCPUs (AMD EPYC).", "PBEsol single points on r²SCAN's structures, in the DFT code, 4 runs (192 atoms): 869 to 3,180 s each on 16 vCPUs (AMD EPYC 9755, Intel Xeon, Intel Xeon 6975P-C).", "RPBE search for the perfect crystal's volume, in the DFT code (1 atoms): 7 s on 8 vCPUs (AMD EPYC).", "RPBE single points on r²SCAN's structures, in the DFT code, 4 runs (192 atoms): 1,281 to 2,778 s each on 16 vCPUs (AMD EPYC 9755, Intel Xeon)."]}